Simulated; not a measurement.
{"formula": "Ca2TeSe", "space_group": "P4/mmm", "property": "band gap", "method": {"name": "HSE06, without phonons or spin–orbit coupling, but for the values that name the coupling", "program": "dft", "known_error": "In our tests on 150 semiconductors to which it gave 1 to 4 eV, HSE06 missed the measured gap by 0.3 eV on average, and was up to about 1 eV too narrow in ionic ones."}, "notes": ["The change that spin–orbit coupling makes to the gap is from HSE06 made self-consistent with it.", "In our tests on 16 gaps under 4 eV, HSE06 with the coupling was 0.2 eV narrower than measured on average, and it can be 1 eV narrower in an ionic crystal."], "caution": "The crystal's structure or ground state is in some doubt; see the notes after the results.", "structure": {"cell": {"a": 4.345, "c": 6.145}, "sites": [["Ca", "1a", 0, 0, 0], ["Ca", "1d", 0.5, 0.5, 0.5], ["Te", "1b", 0, 0, 0.5], ["Se", "1c", 0.5, 0.5, 0]], "relaxed_in": "r²SCAN+rVV10", "starting_structure": "a calculated one from the Alexandria database"}, "values": {"band_gap_eV": 2.53, "gap_type": "direct", "valence_top_at": "Γ", "conduction_bottom_at": "Γ", "least_direct_gap_eV": 2.53, "band_gap_with_spin_orbit_eV": 2.28, "least_direct_gap_with_spin_orbit_eV": 2.28}, "ground_state": {"method": "r²SCAN+rVV10", "program": "dft", "energy_above_hull_meV_per_atom": 49, "band_gap_eV": 2.08, "band_gap_with_spin_orbit_eV": 1.85, "magnetic_order": "none"}, "notes_on_the_results": {"notes": ["The remaining notes are on the crystal's structure and ground state.", "Another structure of this formula, one from Alexandria in space group R-3m, lies 28 meV per atom below the crystal."]}, "run_times": {"this_property": ["HSE06 single point with band energies (4 atoms, 72 k-points, bands at 1 k-point): 6 s on 16 vCPUs (AMD EPYC).", "HSE06 single point (4 atoms, 32 k-points): 6 s on 16 vCPUs (AMD EPYC).", "HSE06+SOC single point (4 atoms, 32 k-points): 18 s on 16 vCPUs (AMD EPYC).", "Together these used 8.0 vCPU-minutes."]}}